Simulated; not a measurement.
{"material": "amorphous Sb₆₀Se₄₀", "family": "selector and phase-change alloys", "design": {"base": "Sb", "second": "Se", "second_percent": 40, "third": null, "third_percent": 0, "fourth": null, "fourth_percent": 0}, "nominal_atomic_percent": {"Sb": 60.0, "Se": 40.0}, "method": "One cell of this glass, which learned potentials quenched from the melt and DFT then relaxed. One cell's values scatter about the glass's. The melts were cooled under a load, which was chosen to bring six trial glasses near their measured densities. So fast a quench leaves more disorder than a real glass has, and the composition may really crystallise or unmix. The cells were relaxed in r²SCAN+rVV10 at one k-point, without spin, first by VASP and then more tightly by our DFT code, which moved this cell's atoms by up to 1.72 Å. The density, the neighbours, the spectrum and HSE06's levels are our DFT code's, of the cells as it left them. The moduli, the formation energy and any dielectric constant are VASP's, of the cells as VASP had left them. A cell counts as relaxed if no force is over 0.15 eV/Å. A learned potential proposes how the ions follow a strain or a field, and directions in which it slides are pinned. That can leave one cell's modulus a fifth too high. The moduli are Voigt's averages, an upper bound. Neighbours are counted within 0.4 Å of the sum of their covalent radii but not across four-membered rings, and their means are over the atoms. The mean bond length averages each kind of bond's median. The formation energy is from the elements' crystals and molecules, whose runs had their own cutoff and k-meshes, with no correction. The electrons' responses are plain r²SCAN's. The spectrum is our DFT code's, of independent electrons on a 2×2×2 mesh, with the empty bands raised by HSE06's shift. Tauc's line is fitted where α is 100,000 to 400,000 per cm. The index is at 1550 nm, from that spectrum alone. The index leaves out the defects' absorption, below the Tauc gap or under 0.25 eV in r²SCAN. A nearly gapless cell's index can be a fifth from the others'. In plain r²SCAN this cell's gap is 0.65 eV at Γ, but 0.47 eV on the spectrum's mesh, so a gap at Γ overstates its band gap.", "check_against_measurements": {"summary": "Against measurements on chalcogenide films and glasses, this method's mean error, and its root-mean-square error in a change, were: density 3% low and 4% (32 cases, and 1 with no value); Young's modulus 14% low and 20% (32 cases); index 7% high and 11% (18 cases); dielectric constant κ 4% high and 24% (8 cases, and 2 with no value); Tauc gap 22% low and 29% (27 cases). Over amorphous materials of all sorts, they were 1% high and 2% for 50 bond lengths, and 1% high and 13% for 53 coordination numbers. Between like materials the Tauc gap did no better than predicting no change. There were too few cases to judge dielectric constant κ. No formation energy or thermal conductivity was compared. The check didn't have our DFT code's relaxation, spectra and levels, so the errors with those are untested.", "properties": {"density": {"bar": "met", "least_change_taken_as_resolved": "10%"}, "Young's modulus": {"bar": "missed, with an error in a change of 20%, against a bar of 13% and 44% for predicting no change", "least_change_taken_as_resolved": "22%"}, "refractive index": {"bar": "missed, with an error in a change of 11%, against a bar of 3.5% and 22% for predicting no change", "least_change_taken_as_resolved": "13%"}, "mean bond length": {"bar": "missed, with an error in a change of 2.7% among films, against a bar of 2% and 22% for predicting no change", "least_change_taken_as_resolved": "4%"}, "mean coordination number": {"bar": "missed, with an error in a change of 13% (15% among films), against a bar of 10% and 69% for predicting no change", "least_change_taken_as_resolved": "17%"}}, "failed": {"Tauc gap, between like materials": "an error in a change of 29%, against a bar of 9% and 24% for predicting no change"}}, "atoms_in_the_cell": {"Sb": 60, "Se": 40}, "density_g_per_cm3": 5.59, "youngs_modulus_gpa": null, "mean_coordination": 2.66, "mean_bond_length_angstrom": 2.747, "formation_energy_ev_per_atom": -0.06, "refractive_index": 4.475, "tauc_gap_ev": 0.702, "bulk_modulus_gpa": null, "shear_modulus_gpa": null, "hse06_gap_between_levels_at_gamma_ev": 0.882, "failures": ["It gave no response to a field. As VASP had left it, its ε∞ was very uneven or far too large, as a level in the gap can make it, and is left out."], "structure_from_the_learned_potential": {"cubic_cell_side_angstrom": 14.266, "positions_angstrom": {"Sb": [[3.398, 0.074, 13.94], [9.815, 3.198, 7.319], [9.203, 0.987, 3.896], [8.491, 3.849, 2.746], [3.044, 9.464, 5.049], [5.12, 8.823, 1.166], [9.21, 6.373, 6.13], [7.113, 6.713, 1.786], [8.771, 2.366, 10.872], [1.491, 4.274, 11.442], [5.585, 8.013, 11.16], [6.606, 9.628, 5.414], [13.704, 10.379, 5.508], [9.875, 9.932, 11.473], [4.855, 6.922, 7.188], [5.116, 4.786, 13.808], [14.162, 8.459, 12.509], [5.949, 11.928, 12.345], [9.14, 13.181, 7.862], [14.173, 13.922, 4.388], [1.261, 11.022, 3.39], [10.912, 7.462, 0.612], [3.504, 7.429, 3.074], [6.671, 1.15, 5.35], [13.514, 7.013, 3.779], [4.924, 4.23, 10.662], [12.923, 3.791, 11.939], [13.062, 9.013, 8.688], [3.835, 10.352, 11.112], [10.408, 0.902, 13.772], [1.212, 6.213, 13.943], [12.669, 9.717, 0.581], [2.083, 10.076, 13.576], [0.978, 12.346, 10.859], [6.741, 4.641, 7.558], [5.238, 13.38, 8.431], [13.102, 2.405, 4.655], [11.874, 9.503, 3.562], [11.055, 0.976, 6.085], [0.925, 14.022, 7.201], [10.955, 11.68, 13.562], [3.422, 13.961, 11.022], [9.033, 7.801, 8.929], [9.081, 13.753, 11.656], [5.901, 1.669, 14.062], [9.565, 9.143, 5.35], [8.662, 11.501, 1.029], [10.064, 12.411, 3.458], [13.767, 0.506, 9.991], [1.014, 8.335, 1.909], [12.033, 6.345, 9.294], [2.03, 1.864, 9.748], [0.627, 5.767, 8.978], [0.232, 2.492, 0.938], [4.507, 12.641, 4.193], [3.946, 10.792, 8.221], [2.992, 2.919, 5.903], [12.356, 13.392, 2.046], [3.104, 2.548, 2.933], [0.975, 7.628, 6.094]], "Se": [[7.969, 1.327, 8.113], [7.375, 5.159, 10.144], [3.352, 0.17, 6.334], [7.262, 9.707, 12.784], [6.455, 7.129, 4.689], [12.452, 12.496, 6.325], [4.57, 11.997, 0.319], [5.028, 4.883, 2.077], [6.106, 1.642, 11.499], [3.774, 6.473, 9.617], [3.867, 7.211, 13.437], [13.094, 4.73, 0.114], [6.244, 10.708, 3.067], [9.036, 8.843, 1.819], [11.139, 3.059, 9.498], [1.462, 11.47, 7.854], [0.937, 4.09, 2.885], [12.543, 10.403, 10.789], [1.06, 8.188, 9.954], [11.9, 1.715, 2.234], [2.564, 2.978, 13.866], [10.848, 13.294, 9.783], [6.455, 12.585, 5.98], [10.306, 7.519, 12.363], [4.767, 3.017, 8.367], [10.384, 5.139, 3.783], [0.592, 2.827, 6.865], [5.478, 0.471, 3.014], [10.191, 9.904, 7.765], [6.694, 3.774, 4.685], [7.412, 5.988, 13.517], [9.674, 3.322, 13.202], [13.187, 1.244, 12.531], [11.774, 5.807, 6.743], [7.305, 12.051, 9.433], [6.617, 8.731, 8.648], [2.835, 5.663, 5.7], [1.753, 0.336, 2.482], [7.995, 0.187, 0.558], [0.729, 12.301, 13.538]]}}, "structure_relaxed_by_dft": {"cubic_cell_side_angstrom": 14.594, "positions_angstrom": {"Sb": [[3.897, 0.272, 14.339], [9.816, 2.95, 7.163], [9.309, 0.461, 3.831], [8.892, 3.105, 2.159], [3.26, 9.489, 5.317], [4.95, 9.213, 1.336], [9.198, 6.83, 6.266], [7.665, 6.868, 1.697], [8.724, 2.35, 10.805], [1.81, 4.263, 11.979], [5.911, 8.431, 11.285], [6.322, 9.851, 5.388], [14.376, 10.021, 6.941], [10.739, 10.033, 11.798], [4.752, 7.021, 7.326], [5.298, 5.146, 14.173], [1.038, 10.13, 13.754], [6.247, 12.24, 12.084], [9.276, 13.304, 7.689], [14.28, 0.089, 3.973], [1.107, 10.488, 3.492], [11.973, 8.228, 0.855], [3.974, 7.398, 3.406], [6.808, 1.102, 5.242], [13.54, 6.593, 4.338], [5.231, 4.802, 10.725], [13.429, 4.239, 12.336], [12.89, 8.704, 9.122], [3.99, 10.571, 11.386], [10.441, 0.957, 13.689], [1.216, 7.283, 14.41], [13.377, 10.759, 0.843], [2.81, 11.205, 1.242], [0.788, 13.09, 12.134], [6.633, 4.76, 7.434], [5.025, 13.662, 8.347], [13.147, 2.693, 4.562], [12.703, 9.388, 4.661], [11.25, 0.877, 5.864], [0.401, 13.747, 7.898], [11.482, 12.039, 13.685], [3.343, 14.379, 11.549], [9.09, 8.083, 8.961], [9.246, 14.137, 11.46], [6.356, 1.887, 14.099], [9.879, 9.556, 5.469], [9.299, 11.691, 0.912], [10.807, 12.697, 3.18], [14.051, 0.72, 10.659], [1.122, 7.74, 2.7], [11.961, 5.29, 9.247], [2.025, 1.989, 10.254], [0.249, 5.279, 8.898], [0.256, 2.821, 1.036], [4.534, 12.846, 3.857], [3.784, 11.053, 8.586], [2.534, 2.162, 6.486], [12.517, 14.565, 1.653], [3.081, 2.643, 3.621], [0.9, 6.849, 6.502]], "Se": [[8.093, 1.119, 8.026], [7.671, 5.413, 9.748], [2.441, 13.998, 6.295], [7.485, 10.026, 12.741], [6.611, 7.393, 4.575], [13.187, 12.316, 6.671], [5.134, 12.546, 14.469], [5.895, 4.878, 2.071], [6.186, 1.813, 11.539], [3.696, 6.701, 9.685], [3.834, 7.503, 14.008], [13.462, 4.977, 0.182], [6.438, 11.124, 3.084], [9.781, 9.237, 1.81], [11.618, 2.7, 9.139], [1.332, 11.709, 9.235], [1.051, 4.248, 3.125], [13.141, 10.572, 10.853], [0.33, 7.509, 10.269], [11.557, 2.473, 1.998], [2.501, 3.272, 14.295], [10.987, 13.616, 9.587], [6.072, 12.866, 6.038], [11.215, 7.778, 13.022], [4.91, 3.24, 8.689], [9.821, 5.56, 2.378], [0.011, 2.521, 6.897], [5.554, 0.459, 2.922], [10.215, 10.327, 7.951], [7.86, 3.454, 4.583], [7.532, 6.277, 13.643], [9.628, 3.351, 13.086], [13.456, 1.734, 12.986], [11.609, 5.76, 6.669], [7.241, 12.446, 9.172], [6.656, 8.976, 8.771], [2.939, 5.343, 6.002], [1.833, 0.618, 2.555], [8.09, 0.027, 0.033], [0.55, 13.637, 0.045]]}}, "structure_as_vasp_had_left_it": {"cubic_cell_side_angstrom": 14.502, "positions_angstrom": {"Sb": [[3.727, 0.204, 14.232], [9.954, 3.118, 7.352], [9.277, 0.732, 4.155], [8.922, 3.302, 2.683], [3.331, 9.449, 5.308], [5.153, 8.943, 1.303], [9.167, 6.744, 5.961], [7.321, 6.94, 1.653], [9.045, 2.53, 10.834], [1.664, 4.257, 11.814], [5.669, 8.261, 11.416], [6.373, 9.685, 5.442], [14.267, 10.274, 5.531], [10.188, 9.96, 11.67], [4.902, 7.074, 7.428], [5.174, 5.019, 14.002], [14.384, 9.062, 13.182], [5.983, 12.093, 12.37], [9.243, 13.36, 7.817], [14.227, 14.444, 3.953], [1.564, 10.441, 3.098], [11.301, 8.012, 0.865], [3.875, 7.254, 3.381], [6.641, 1.099, 5.456], [13.525, 6.291, 4.82], [5.48, 4.526, 10.75], [13.201, 3.963, 12.189], [13.327, 9.028, 8.897], [3.709, 10.49, 11.479], [10.457, 0.88, 13.682], [1.219, 6.699, 14.351], [12.944, 10.346, 0.892], [2.148, 10.616, 14.243], [0.993, 12.767, 11.332], [6.919, 4.889, 7.476], [4.996, 13.541, 8.437], [13.202, 2.637, 4.543], [12.301, 8.823, 4.12], [11.333, 0.954, 6.124], [0.267, 14.082, 6.894], [11.194, 11.882, 13.658], [3.458, 14.354, 11.296], [8.983, 8.198, 8.934], [9.043, 14.109, 11.469], [6.201, 1.907, 14.092], [9.816, 9.58, 5.381], [8.855, 11.822, 0.852], [10.449, 12.805, 3.093], [14.068, 0.633, 10.238], [1.087, 7.582, 2.647], [12.19, 6.384, 9.41], [2.097, 2.047, 10.011], [0.509, 5.755, 9.132], [0.266, 2.714, 0.978], [4.568, 12.648, 4.102], [3.554, 10.971, 8.564], [2.879, 2.394, 6.273], [12.256, 14.383, 1.456], [3.229, 2.518, 3.322], [1.192, 7.12, 6.584]], "Se": [[8.135, 1.277, 8.156], [7.787, 5.507, 9.915], [2.868, 14.132, 6.299], [7.252, 9.884, 12.948], [6.721, 7.242, 4.55], [12.753, 12.302, 5.975], [4.961, 12.448, 0.253], [5.525, 4.907, 2.029], [6.247, 1.75, 11.546], [3.854, 6.509, 9.73], [3.909, 7.441, 13.82], [13.371, 4.908, 0.129], [6.465, 10.919, 3.136], [9.232, 9.287, 1.79], [11.414, 2.91, 9.481], [1.142, 11.876, 8.599], [1.086, 4.109, 3.036], [12.663, 10.6, 10.817], [0.882, 8.046, 10.307], [11.644, 2.362, 2.123], [2.48, 3.158, 14.111], [10.913, 13.48, 9.77], [6.197, 12.584, 6.175], [10.722, 7.686, 12.835], [5.169, 3.216, 8.555], [10.316, 5.135, 3.754], [0.358, 2.722, 6.826], [5.553, 0.361, 3.11], [10.366, 10.193, 7.846], [6.99, 3.515, 4.687], [7.42, 6.178, 13.512], [9.991, 3.394, 13.202], [13.502, 1.389, 12.713], [11.678, 5.775, 6.925], [7.301, 12.534, 9.468], [6.518, 9.13, 8.888], [3.071, 5.406, 6.015], [1.875, 0.427, 2.492], [8.182, 0.399, 0.484], [0.94, 12.885, 14.134]]}}, "notes_on_the_results": {"why_null": "Values of youngs_modulus_gpa, bulk_modulus_gpa and shear_modulus_gpa that aren't known to be sound are left out."}, "run_times": ["melt and quench on a learned NEP in LAMMPS, and an anneal on PET-MAD-S 1.6, 6 runs (100 atoms): 689 to 1,002 s each on 4 vCPUs (AMD EPYC, Intel Xeon).", "r²SCAN+rVV10 relaxation in our DFT code, 6 runs (100 atoms): 80 to 517 s each on 8 vCPUs (AMD EPYC, Intel Xeon).", "r²SCAN optical spectrum and HSE06 levels in our DFT code, 6 runs (100 atoms): 121 to 224 s each on 16 vCPUs (AMD EPYC, Intel Xeon)."]}